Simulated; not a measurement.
{"formula": "HfS2", "space_group": "Fd-3m", "property": "point defect", "of": {"defect": "O on S's site"}, "method": {"name": "r²SCAN supercell at one k-point, searched from several starting structures in PBEsol, corrected for its size, and set against HSE06's band edges", "program": "VASP 6.6.1, with our DFT code for the band edges and the permittivity, and pydefect 0.10.1 for the correction"}, "notes": ["O₂ is taken as no richer than at 1000 K and 1 bar, and all else is at 0 K.", "An electron that might trap itself beside it wasn't sought. Only the nearest neighbours are listed, so longer bonds may be left out."], "values": {"host_band_gap_eV": 1.43, "stable_charges": [0], "transition_levels": [], "formation_energy_with_fermi_level_at_valence_band_top_eV": {"+2": 1.42, "0": 0.6}, "formation_energy_with_fermi_level_in_mid_gap_eV": 0.6, "growth_for_these_energies": {"favours_the_defect": "most", "chemical_potentials_from_elements_at_0_K_eV": {"O": -3.13, "S": -0.1}, "in_equilibrium_with": ["solid HfOS from the Materials Project"]}}, "structure": {"origin_choice": 2, "cell": {"a": 10.359}, "sites": [["Hf", "16c", 0, 0, 0], ["S", "32e", 0.246, 0.246, 0.246]], "relaxed_in": "r²SCAN", "starting_structure": "a calculated one from the Alexandria database"}, "ground_state": {"method": "r²SCAN", "program": "our DFT code", "energy_above_hull_meV_per_atom": 9, "magnetic_order": "none"}, "notes_on_the_results": {"notes": ["Charges from +2 to −2 were calculated, in a supercell of 48 atoms whose images lie 10.4 Å apart. There, at one mean-value k-point, away from Γ, VASP relaxed 14 defect structures with PBEsol, and then, with r²SCAN, the best at each charge that the defect held. A relaxation stops, often at its first step in the second functional, once it is predicted to gain under 4 meV more in the first or 8 meV in the second, and that gain is counted. One that runs out of steps may have up to 50 meV left. The size correction (after Kumagai and Oba) uses a static permittivity of 34.", "Aligned by the mean electrostatic potential, HSE06's valence-band top lies 0.30 eV below r²SCAN's, and its conduction-band bottom 0.16 eV above r²SCAN's, whose gap is 0.97 eV with the supercell's settings. These values leave out spin–orbit coupling, which narrows the ground state's gap by 0.05 eV. Unless it is said below, a deep level stays put while those edges move, so its depth changes by that edge's shift.", "The defect is neutral at every Fermi level, with no level in the gap. No positive state was found to be stable in the gap (though the crossing (+2/0) lies only 0.41 eV inside the valence band).", "At a charge of 0, it has 3 Hf at 2.11 Å, where S had 3 Hf at 2.55 Å, and lies 0.6 Å off the site.", "The remaining notes are on the crystal's structure and ground state.", "The crystal lies 9 meV per atom above another structure of this formula, one from the Materials Project in space group P-3m1.", "At its size, the gap in r²SCAN is typically 20 to 40% too narrow, by our tests, and can be under half the real one."], "on_the_method": {"known_error": "This sort of defect wasn't checked systematically, but donors' levels deeper than 0.1 eV were 0.4 eV from measured ones on average, and anion vacancies' 0.6 eV; formation energies were 0.5 eV off for Schottky and Frenkel pairs, nearly all in halides, and a like calculation of neutral oxygen vacancies was 0.8 eV off."}}, "run_times": {"this_property": ["Our DFT code, HSE06 single point (12 atoms, 4×4×4 k-mesh): 33 s on 16 vCPUs (AMD EPYC).", "Our DFT code, r²SCAN single point with band energies (12 atoms, 4×4×4 k-mesh, bands at 4 k-points): 11 s on 4 vCPUs (AMD EPYC).", "Our DFT code, r²SCAN DFPT Γ-point phonons, permittivity and Born charges with their ground state (12 atoms, 5×5×5 k-mesh, further k-points of its own for the field's response): 56 s on 16 vCPUs (AMD EPYC).", "pydefect, finite-size charge corrections, 17 runs: 2 to 4 s each on 4 vCPUs (AMD EPYC), summing to 47 s.", "Its runs, timed or not, include those on the perfect crystal, and any on an element, but not those behind its hull of competing phases."]}}